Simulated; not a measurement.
{"formula": "CaAg2O4", "space_group": "I4_1/a", "property": "band gap", "method": {"name": "HSE06, without phonons or spin–orbit coupling, but for the values that name the coupling", "program": "dft", "known_error": "In our one test on a compound with trivalent Cu, Ag or Au, the mixed-valent AgO, HSE06's gap was a few tenths of an eV narrower than the measured one, though it often overstates other metals' gaps between d levels."}, "notes": ["Coordinates of k are in the reciprocal axes of the conventional cell."], "caution": "The crystal's structure or ground state is in some doubt; see the notes after the results.", "structure": {"origin_choice": 2, "cell": {"a": 5.939, "c": 10.056}, "sites": [["Ag", "8c", 0, 0, 0], ["Ca", "4b", 0, 0.25, 0.625], ["O", "16f", 0.1488, 0.0456, 0.8233]], "relaxed_in": "r²SCAN", "starting_structure": "a calculated one from the Materials Project"}, "values": {"band_gap_eV": 2.48, "gap_type": "indirect", "valence_top_at": "zone-boundary point k = (0.5, 0, 0.5)", "conduction_bottom_at": "Γ", "least_direct_gap_eV": 2.61, "least_direct_gap_at": "Γ", "band_gap_with_spin_orbit_eV": 2.48}, "ground_state": {"method": "r²SCAN", "program": "dft", "energy_above_hull_meV_per_atom": 0, "band_gap_eV": 1.33, "magnetic_order": "none"}, "notes_on_the_results": {"notes": ["Spin–orbit coupling doesn't change the gap in r²SCAN on this structure, and so is taken not to change HSE06's.", "In hindsight, the test on AgO probably shows no error of HSE06's.", "The remaining notes are on the crystal's structure and ground state.", "Learned potentials relaxed some other structures of this formula and put them higher, and DFT didn't calculate them, so one may still be lower."]}, "run_times": {"this_property": ["HSE06 single point with band energies (14 atoms, 5×5×5 k-mesh, bands at 5 k-points): 39 s on 16 vCPUs (AMD EPYC).", "r²SCAN+SOC single point with band energies (14 atoms, 4×4×4 k-mesh, with a search for the band edges over many further k-points): 10 s on 16 vCPUs (AMD EPYC).", "Together these used 13 vCPU-minutes.", "Of these, the runs added for a study of the band edges with spin–orbit coupling (methods run: r²SCAN+SOC) used 2.7 vCPU-minutes.", "A calculation may also rest on runs that weren't added for it."]}}